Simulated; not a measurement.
{"molecule": "BMe2(OSiH3)", "what": "How dimethyl(siloxy)borane ionises, takes up an electron and breaks into ions, in the gas", "formula": "C2H9BOSi", "ligands": {"Me": "methyl", "OSiH3": "siloxo"}, "about": "Each species is calculated as one molecule in vacuum, in its lowest form found. Molecules are chosen to fill series, and some have never been made.", "series": ["The ions of MMe2(OSiH3), in the gas", "The ions of BMe2X, in the gas", "Ions by the loss of Me from MMe2(OSiH3), in the gas", "Ions by the loss of Me from BMe2X, in the gas", "Ions by the loss of OSiH3 from MMe2(OSiH3), in the gas", "Ions by the loss of X from BMe2X, in the gas"], "method": {"program": "PySCF 2.15.1, with density fitting. Our own code converges most of its orbitals, by direct minimisation, moves the atoms, and does some of its sums in a faster order.", "structures": "Relaxed in ωB97X-D3(BJ) and def2-TZVP (def2-SVP on C and H past 12 atoms), with core potentials beyond Kr, and with diffuse s and p functions for an anion. Differences of its forces gave the harmonic vibrations. Hirshfeld's charges and spins rest on spherical, spin-restricted Hartree–Fock atoms in their ground configurations, with fractional fillings.", "search": "A neutral's shapes, conformers and spins were searched with the learned potential OrbMol-v2, and then with DFT. Each ion was relaxed in its likely spins, first in def2-SVP, from the neutral's structure, from forms that the potential proposed and, with up to 8 atoms, from stretched and bent ones. It's the lowest form that any start reached, even if its bonds changed. Other isomers weren't searched for, and may lie lower.", "energies": "Differences of single points on those structures, with all electrons and scalar relativity (X2C), in x2c-TZVPPall with diffuse s, p and d functions (on H, x2c-TZVPall with a diffuse s). Each electronic state is the lowest found in ωB97X-D3(BJ), and the other methods start from it. Open shells are unrestricted, and so is a singlet where that was found to lower it. The main method is ωB97M-V, whose VV10 term is added after convergence, and B2GP-PLYP is a double hybrid. Each species has the spin that is lowest in ωB97M-V, unless all three other functionals put another lower. PBE0, and r²SCAN more so, tend to spread a hole or an extra electron too widely, which makes such ions too stable. An anion counts only if it holds its electron, in ωB97M-V and at its own structure, since the energy of one that doesn't depends on the basis.", "CCSD(T)": "On BHandHLYP's determinant of the same state, in x2c-QZVPPall with diffuse s to f functions (on H, x2c-TZVPPall with diffuse s and p). The empty orbitals are cut to the natural ones with fillings over about 10⁻⁴, and MP2 adds the rest. The valence is correlated, with the outer core of groups 1 to 12 and the filled d shell of groups 13 and 14. It isn't extrapolated to a complete basis.", "shared_terms": "Every method's value includes the same spin–orbit shift, from two-component X2C with Boettger's screening, in a split-valence basis, with 30% exact and 70% non-collinear Slater exchange, whose spin part is scaled where a transition metal's spin would otherwise change. In tests that scaling itself lowered a state by up to 0.14 eV (2% of an ionisation energy), and which states had it isn't recorded. The shift can also miss much of a degenerate level's lowering, which matters most in small radicals of heavy metals. Adiabatic values and thresholds are for 0 K, with the same unscaled zero-point energies. Vertical ones have none. An affinity is positive where the anion lies below the neutral.", "neutrals_whose_search_was_refined_in_PBE0-D3(BJ)_in_dft": ["BMe2(OSiH3)", "BMe(OSiH3)", "CH3", "BMe2", "SiH3O"]}, "checks_against_measurements": ["On 58 measured vertical ionisation energies of main-group molecules (all closed-shell, and mostly halides, hydrides and organics), ωB97M-V is off by a mean of 0.14 eV (1.3%), which passes the limit of 3% that was set beforehand, as do its trends. It had no case like this one, so this counts as unchecked.", "On 34 measured adiabatic ionisation energies of main-group molecules (mostly small hydrides, halides and alkyls, and none of Ga, In, Sn or Zn), ωB97M-V is off by a mean of 0.16 eV (1.6%), which passes the limit of 3% that was set beforehand, as do its trends. It had no case like this one, so this counts as unchecked.", "On 16 measured thresholds of dissociative ionisation (of halomethanes, three hydrides and three carbonyls), ωB97M-V is off by a mean of 0.25 eV (2.1%), which passes the limit of 3% that was set beforehand, as do its trends. It had no case like this one, so this counts as unchecked.", "Vertical affinities and the other thresholds have no check of their own."], "check_of_the_search": "120 of these molecules, of up to 25 atoms, were drawn at random and calculated again from other starts, with twice the search. Of 63 main-group ones, 59 kept their ionisation energies and adiabatic affinity within 0.05 eV (about 0.5% of an ionisation energy), and in 1 a value changed by over 0.2 eV or only one search found the ion. Of 57 with a transition metal, 54 kept their ionisation energies and adiabatic affinity within 0.05 eV (about 0.5% of an ionisation energy), and in none a value changed by over 0.2 eV or only one search found the ion.", "check_in_a_second_code": "Psi4 1.11 repeated ωB97M-V's single points for 56 small molecules drawn at random, from its own first guess and with no search for the electronic state. Of 99 adiabatic ionisation energies and affinities, 88 agree within 0.02 eV (about 0.2% of an ionisation energy, or 1% of an affinity), and 9 differ by over 0.1 eV. In 8 of those Psi4's total energies are the higher, as they would be if it stopped in a higher state. The median difference is 0.3 meV. ", "ionisation": {"vertical_ionisation_energy": {"eV": {"ωB97M-V": 10.35, "PBE0-D3(BJ)": 10.06, "r²SCAN-D4": 9.81, "B2GP-PLYP-D3(BJ)": 10.33, "CCSD(T)": 10.54}, "agreement": "They agree on its sign, and span 0.73 eV (7% of ωB97M-V's).", "of_which_eV": {"spin–orbit": 0.0}}, "adiabatic_ionisation_energy": {"eV": {"ωB97M-V": 9.46, "PBE0-D3(BJ)": 9.26, "r²SCAN-D4": 9.12, "B2GP-PLYP-D3(BJ)": 9.43, "CCSD(T)": 9.59}, "agreement": "They agree on its sign, and span 0.47 eV (5% of ωB97M-V's).", "of_which_eV": {"zero-point": -0.09, "spin–orbit": 0.0}}, "the_ion's_relaxation_from_the_neutral's_structure_in_ωB97M-V_eV": -0.81, "the_orbital_that_is_emptied_in_ωB97M-V": {"percent_on": {"C 2p": 44, "O 2p": 30, "H 1s": 11, "B 2p": 8}, "rms_radius_Å": 1.9, "without_that_electron_it_is_a": "doublet"}}, "attachment": {"notes": ["At the neutral's structure, BMe2(OSiH3)⁻ isn't bound in these calculations, so no vertical affinity is given.", "No form of BMe2(OSiH3)⁻ was found that holds its electron and lies less than 1 eV above BMe2(OSiH3), in ωB97X-D3(BJ) and without zero-point energy."]}, "breaking": {"a_threshold_is": "The least energy that an electron has to bring, for two parts at rest in their lowest forms. An ion can appear later than that, since no barrier or rate of breaking is calculated, and attachment happens only at the molecule's resonances, which aren't calculated either. A negative threshold means that the step gives out energy. To break a bond into neutrals or an ion pair, an electron usually has to excite the molecule first, which can take several eV more than the energy given. Only the breaks that are listed were calculated, and another, such as one within a ligand or the loss of H2 or HX, may need less.", "breaks": [{"parts": [{"species": "BMe(OSiH3)", "name": "methyl(siloxo)boron", "spins": {"BMe(OSiH3)": "doublet", "BMe(OSiH3)⁺": "singlet", "BMe(OSiH3)⁻": "singlet"}, "in_ωB97M-V_eV": {"adiabatic ionisation energy": 5.4, "adiabatic electron affinity, to BMe(OSiH3)⁻ (rearranged)": 1.84}, "notes": ["BMe(OSiH3)⁻ has 1 stretched or broken Si–O bond (2.91 Å) and 1 new B–Si contact at a bonding distance (2.11 Å).", "In the search's def2-SVP, the lowest form with the neutral's bonds is a triplet 3.3 eV higher, which may not be a minimum."]}, {"species": "CH3", "name": "methyl radical", "spins": {"CH3": "doublet", "CH3⁺": "singlet", "CH3⁻": "singlet"}, "in_ωB97M-V_eV": {"adiabatic ionisation energy": 9.74, "adiabatic electron affinity": 0.05}}], "thresholds": [{"bond dissociation energy at 0 K": "BMe2(OSiH3) → BMe(OSiH3) + CH3", "eV": {"ωB97M-V": 4.43, "PBE0-D3(BJ)": 4.24, "r²SCAN-D4": 4.03, "B2GP-PLYP-D3(BJ)": 4.25, "CCSD(T)": 4.33}, "agreement": "They agree on its sign, and span 0.40 eV (9% of ωB97M-V's).", "of_which_eV": {"zero-point": -0.26, "spin–orbit": 0.0}}, {"dissociative ionisation": "e⁻ + BMe2(OSiH3) → BMe(OSiH3)⁺ + CH3 + 2 e⁻", "eV": {"ωB97M-V": 9.83, "PBE0-D3(BJ)": 9.85, "r²SCAN-D4": 9.73, "B2GP-PLYP-D3(BJ)": 9.73, "CCSD(T)": 9.88}, "agreement": "They agree on its sign, and span 0.15 eV (2% of ωB97M-V's).", "of_which_eV": {"zero-point": -0.21, "spin–orbit": 0.0}, "dissociation_energy_of_BMe2(OSiH3)⁺_into_these_in_ωB97M-V_eV": 0.37}, {"dissociative ionisation": "e⁻ + BMe2(OSiH3) → BMe(OSiH3) + CH3⁺ + 2 e⁻", "eV": {"ωB97M-V": 14.16, "PBE0-D3(BJ)": 14.23, "r²SCAN-D4": 14.18, "B2GP-PLYP-D3(BJ)": 14.03, "CCSD(T)": 14.14}, "agreement": "They agree on its sign, and span 0.20 eV (1% of ωB97M-V's).", "of_which_eV": {"zero-point": -0.21, "spin–orbit": 0.0}, "dissociation_energy_of_BMe2(OSiH3)⁺_into_these_in_ωB97M-V_eV": 4.7}, {"dissociative attachment": "e⁻ + BMe2(OSiH3) → BMe(OSiH3)⁻ (rearranged) + CH3", "eV": {"ωB97M-V": 2.58, "PBE0-D3(BJ)": 2.42, "r²SCAN-D4": 2.29, "B2GP-PLYP-D3(BJ)": 2.54, "CCSD(T)": 2.5}, "agreement": "They agree on its sign, and span 0.29 eV (11% of ωB97M-V's).", "of_which_eV": {"zero-point": -0.32, "spin–orbit": 0.0}}, {"dissociative attachment": "e⁻ + BMe2(OSiH3) → BMe(OSiH3) + CH3⁻", "eV": {"ωB97M-V": 4.37, "PBE0-D3(BJ)": 4.31, "r²SCAN-D4": 4.16, "B2GP-PLYP-D3(BJ)": 4.3, "CCSD(T)": 4.28}, "agreement": "They agree on its sign, and span 0.21 eV (5% of ωB97M-V's).", "of_which_eV": {"zero-point": -0.29, "spin–orbit": 0.0}}, {"ion pair": "e⁻ + BMe2(OSiH3) → BMe(OSiH3)⁺ + CH3⁻ + e⁻", "eV": {"ωB97M-V": 9.77, "PBE0-D3(BJ)": 9.93, "r²SCAN-D4": 9.86, "B2GP-PLYP-D3(BJ)": 9.78, "CCSD(T)": 9.83}, "agreement": "They agree on its sign, and span 0.16 eV (2% of ωB97M-V's).", "of_which_eV": {"zero-point": -0.24, "spin–orbit": 0.0}}]}, {"parts": [{"species": "BMe2", "name": "dimethylboron", "spins": {"BMe2": "doublet", "BMe2⁺": "singlet", "BMe2⁻": "singlet"}, "in_ωB97M-V_eV": {"adiabatic ionisation energy": 5.87, "adiabatic electron affinity": 0.06}}, {"species": "SiH3O", "name": "siloxy radical", "spins": {"SiH3O": "doublet", "SiH3O⁺": "singlet", "SiH3O⁻": "singlet"}, "in_ωB97M-V_eV": {"adiabatic ionisation energy, to SiH3O⁺ (rearranged)": 6.13, "adiabatic electron affinity": 3.17}, "notes": ["SiH3O⁺ has 1 stretched or broken Si–H bond (2.31 Å) and 1 new O–H contact at a bonding distance (0.97 Å).", "In the search's def2-SVP, the lowest form with the neutral's bonds is a triplet 5.1 eV higher, which may not be a minimum."]}], "thresholds": [{"bond dissociation energy at 0 K": "BMe2(OSiH3) → BMe2 + SiH3O", "eV": {"ωB97M-V": 6.45, "PBE0-D3(BJ)": 6.2, "r²SCAN-D4": 6.08, "B2GP-PLYP-D3(BJ)": 6.43, "CCSD(T)": 6.49}, "agreement": "They agree on its sign, and span 0.41 eV (6% of ωB97M-V's).", "of_which_eV": {"zero-point": -0.21, "spin–orbit": 0.0}}, {"dissociative ionisation": "e⁻ + BMe2(OSiH3) → BMe2⁺ + SiH3O + 2 e⁻", "eV": {"ωB97M-V": 12.32, "PBE0-D3(BJ)": 12.28, "r²SCAN-D4": 12.19, "B2GP-PLYP-D3(BJ)": 12.42, "CCSD(T)": 12.56}, "agreement": "They agree on its sign, and span 0.37 eV (3% of ωB97M-V's).", "of_which_eV": {"zero-point": -0.21, "spin–orbit": 0.0}, "dissociation_energy_of_BMe2(OSiH3)⁺_into_these_in_ωB97M-V_eV": 2.86}, {"dissociative ionisation": "e⁻ + BMe2(OSiH3) → BMe2 + SiH3O⁺ (rearranged) + 2 e⁻", "eV": {"ωB97M-V": 12.58, "PBE0-D3(BJ)": 12.49, "r²SCAN-D4": 12.47, "B2GP-PLYP-D3(BJ)": 12.54, "CCSD(T)": 12.63}, "agreement": "They agree on its sign, and span 0.16 eV (1% of ωB97M-V's).", "of_which_eV": {"zero-point": -0.1, "spin–orbit": 0.0}, "dissociation_energy_of_BMe2(OSiH3)⁺_into_these_in_ωB97M-V_eV": 3.13}, {"dissociative attachment": "e⁻ + BMe2(OSiH3) → BMe2⁻ + SiH3O", "eV": {"ωB97M-V": 6.39, "PBE0-D3(BJ)": 6.31, "r²SCAN-D4": 6.23, "B2GP-PLYP-D3(BJ)": 6.47, "CCSD(T)": 6.32}, "agreement": "They agree on its sign, and span 0.24 eV (4% of ωB97M-V's).", "of_which_eV": {"zero-point": -0.26, "spin–orbit": 0.0}}, {"dissociative attachment": "e⁻ + BMe2(OSiH3) → BMe2 + SiH3O⁻", "eV": {"ωB97M-V": 3.28, "PBE0-D3(BJ)": 3.15, "r²SCAN-D4": 2.99, "B2GP-PLYP-D3(BJ)": 3.23, "CCSD(T)": 3.22}, "agreement": "They agree on its sign, and span 0.29 eV (9% of ωB97M-V's).", "of_which_eV": {"zero-point": -0.21, "spin–orbit": 0.0}}, {"ion pair": "e⁻ + BMe2(OSiH3) → BMe2⁺ + SiH3O⁻ + e⁻", "eV": {"ωB97M-V": 9.15, "PBE0-D3(BJ)": 9.22, "r²SCAN-D4": 9.1, "B2GP-PLYP-D3(BJ)": 9.22, "CCSD(T)": 9.29}, "agreement": "They agree on its sign, and span 0.19 eV (2% of ωB97M-V's).", "of_which_eV": {"zero-point": -0.21, "spin–orbit": 0.0}}]}], "notes": ["In ωB97M-V the lowest dissociative ionisation here is e⁻ + BMe2(OSiH3) → BMe(OSiH3)⁺ + CH3 + 2 e⁻, at 9.83 eV. It's the lowest in the other methods too.", "In ωB97M-V the lowest dissociative attachment here is e⁻ + BMe2(OSiH3) → BMe(OSiH3)⁻ (rearranged) + CH3, at 2.58 eV. It's the lowest in the other methods too.", "Of the thresholds given, the lowest whose ion keeps its own bonds is e⁻ + BMe2(OSiH3) → BMe2 + SiH3O⁻, at 3.28 eV."]}, "structures": [{"species": "BMe2(OSiH3)", "spin": "singlet", "in_ωB97X-D3(BJ)": {"parts": [{"part": "B", "count": 1, "Hirshfeld_charge_e": 0.25}, {"part": "Me", "count": 2, "distances_Å": {"B–C": 1.575}, "Hirshfeld_charge_e": -0.06}, {"part": "OSiH3", "count": 1, "distances_Å": {"B–O": 1.374}, "Hirshfeld_charge_e": -0.13}], "angles_degrees": {"C–B–C": [122], "C–B–O": [118, 120]}, "zero_point_energy_eV": 2.942, "atoms_Å": "B 0.000 0.000 0.000; C 0.228 -0.911 -1.265; H -0.753 -1.095 -1.741; H 0.622 -1.904 -0.996; H 0.882 -0.451 -2.021; C -0.571 -0.579 1.358; H -1.169 0.142 1.939; H -1.169 -1.492 1.213; H 0.286 -0.865 1.997; Si 0.197 2.553 1.008; O 0.321 1.332 -0.099; H 0.924 2.203 2.256; H 0.802 3.761 0.400; H -1.228 2.819 1.334"}}, {"species": "BMe2(OSiH3)⁺", "spin": "doublet", "⟨S²⟩_in_ωB97M-V": 0.75, "starts_relaxed": {"by the learned potential": 22, "by DFT": 2}, "in_ωB97X-D3(BJ)": {"parts": [{"part": "B", "count": 1, "Hirshfeld_charge_e": 0.35, "Hirshfeld_spin": 0.14}, {"part": "Me", "count": 1, "distances_Å": {"B–C": 1.635}, "Hirshfeld_charge_e": 0.21, "Hirshfeld_spin": 0.29}, {"part": "Me", "count": 1, "distances_Å": {"B–C": 1.687}, "Hirshfeld_charge_e": 0.25, "Hirshfeld_spin": 0.38}, {"part": "OSiH3", "count": 1, "distances_Å": {"B–O": 1.273}, "Hirshfeld_charge_e": 0.19, "Hirshfeld_spin": 0.18}], "angles_degrees": {"C–B–C": [107], "C–B–O": [124, 130]}, "zero_point_energy_eV": 2.85, "atoms_Å": "B 0.000 0.000 0.000; C 0.198 -0.787 -1.419; H -0.811 -0.877 -1.852; H 0.651 -1.776 -1.290; H 0.838 -0.104 -2.001; C -0.553 -1.144 1.110; H -1.358 -0.590 1.617; H -0.889 -2.074 0.645; H 0.343 -1.282 1.737; Si 0.403 2.883 0.702; O 0.192 1.225 0.286; H 1.650 2.911 1.485; H 0.490 3.574 -0.597; H -0.803 3.220 1.478"}}], "run_times": ["ωB97X-D3(BJ) relaxations of a neutral species, with its vibrations, and its single points in four functionals and with spin–orbit coupling, and its ions at that structure, its Hartree–Fock orbitals and its dipole in small fields, in PySCF, 5 runs (4 to 14 atoms): 35 to 589 s each on 4 vCPUs (AMD EPYC).", "CCSD(T) in a quadruple-zeta basis, in PySCF, 6 runs (10 to 14 atoms): 57 to 413 s each on 8 vCPUs (AMD EPYC).", "search over the ions' shapes, conformers and spins, with the learned potential OrbMol-v2, 5 runs (4 to 14 atoms): 24 to 73 s each on 4 vCPUs (AMD EPYC).", "ωB97X-D3(BJ) relaxations of a cation, with its vibrations, and its single points in four functionals and with spin–orbit coupling, in PySCF, 5 runs (4 to 14 atoms): 17 to 960 s each on 4 vCPUs (AMD EPYC).", "ωB97X-D3(BJ) relaxations of an anion, in PySCF (14 atoms): 238 s on 4 vCPUs (AMD EPYC).", "ωB97X-D3(BJ) relaxations of an anion, with its vibrations, and its single points in four functionals and with spin–orbit coupling, in PySCF, 4 runs (4 to 10 atoms): 29 to 430 s each on 4 vCPUs (AMD EPYC, Intel Xeon).", "CCSD(T) in a quadruple-zeta basis, in PySCF, 9 runs (4 to 9 atoms): 9 to 128 s each on 4 vCPUs (AMD EPYC, Intel Xeon)."]}